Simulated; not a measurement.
{"formula": "Ag2CdSnSe2S2", "space_group": "Fmm2", "property": "lattice thermal conductivity", "of": {"temperature_K": 600}, "method": {"name": "the phonons' Boltzmann equation with three-phonon, four-phonon and isotope scattering, and wave-like tunnelling between branches, on forces from r²SCAN+rVV10", "program": "The DFT code, phono3py 4.13 and FourPhonon 1.3, with our own scripts for the force constants", "known_error": "In our tests near 300 K, some in PBEsol, crystals that were too anharmonic for this method or had imaginary modes came out at 0.3 to 4 times the measured value."}, "notes": ["Se and S are ordered here on sites with like surroundings, over which a real sample may mix them at random. The conductivity is the ordered model's. Scattering by disorder is left out, so the disordered alloy's may be several times lower, above all where it mixes unlike masses.", "Wavevectors q are in the reciprocal axes of the conventional cell.", "The values leave out spin–orbit coupling.", "The remaining notes are on the crystal's structure and ground state.", "r²SCAN+rVV10 puts Cu's and Ag's filled d levels too high, so such a compound's gap is typically 0.6 to 1.1 eV too narrow, and can close."], "caution": "Some of these results are doubtful; see the notes after them.", "structure": {"cell": {"a": 8.147, "b": 8.372, "c": 12.096}, "sites": [["Ag", "8b", 0.25, 0.25, 0], ["Cd", "4a", 0, 0, 0.2307], ["Sn", "4a", 0, 0, 0.7364], ["Se", "8c", 0, 0.2445, 0.8604], ["S", "8d", 0.2376, 0, 0.6143]], "relaxed_in": "r²SCAN+rVV10", "starting_structure": "a calculated one from the Open Quantum Materials Database"}, "values": {"conductivity_W_per_m_K": null}, "ground_state": {"method": "r²SCAN+rVV10", "program": "dft", "energy_above_hull_meV_per_atom": 24, "magnetic_order": "none"}, "notes_on_the_results": {"notes": ["The conductivity isn't settled, since in displacements as large as thermal motion's at 600 K the cubic forces are 33.1% of the harmonic ones, and we trust force constants of the lattice at rest only up to 30%. The fitted force constants give no imaginary phonon.", "Its phonons' widths are on average 24.3% of their frequencies, counting none as over 100%, where we trust this perturbation theory only up to 8%. Without four-phonon scattering, whose calculated rates are unsure once they are so high, the mean width would be 10.2%. The solution itself came to 0.35 W/(m K), as a mean over directions. That and the figures below may be far off, and count as no values. In our tests, crystals that were too anharmonic mostly came out at 0.4 to 0.9 times their measured conductivities, but CuI at 4 times. The force constants were fitted to the forces in 178 randomly displaced supercells, with Born charges found by perturbation theory with r²SCAN.", "By direction, the solution came to 0.40 W/(m K) along a, 0.35 along b and 0.29 along c.", "The heat capacity is 1.58 MJ/(m³ K). In displacements as large as classical thermal motion's, the cubic forces are 33% of the harmonic ones. The strongest bonds set that figure, which says little of a loosely held atom. Over all the modes, most of which carry little heat, the phonons' widths are on average 24.3% of their frequencies, and would be 10.2% without four-phonon scattering. Four-phonon collisions make 51% of the scattering of those that carry the heat.", "Half of the heat is carried by phonons below 42 cm⁻¹, and nine tenths below 107, in a spectrum that reaches 338 and whose widest gap runs from 267 to 315. Half is carried by free paths of over 1.1 nm, in modes that hold 2.2% of the heat capacity. Half is carried by phonons that are faster than 1.3 km/s, and half by those that live longer than 0.68 ps. These medians follow whichever modes still carry the heat, so more scattering can raise them.", "By frequency, in steps of 20 cm⁻¹ from zero, the shares of the heat are 30, 18, 14, 16, 10, 4, 1, 1 and 0%, with 5% above 180. By branch, counted from the lowest at each wavevector, the first 6 carry 13, 23, 6, 3, 5 and 5%, and the other 18 together 44%.", "These are the 8 modes with the largest shares of the heat on this mesh of 1,260 wavevectors, each with its number of equivalent wavevectors, its frequency, speed and lifetime, and their joint share: branch 2 at q = (1/9, 0, 0), ×2, 10 cm⁻¹, 2.1 km/s, 22 ps, 3.5%; branch 1 at q = (1/9, 0, 0), ×2, 4 cm⁻¹, 0.99 km/s, 69 ps, 2.5%; branch 2 at q = (1/9, 1/7, 0), ×4, 12 cm⁻¹, 1.7 km/s, 9.8 ps, 2.2%; branch 2 at q = (0, 1/7, 0), ×2, 11 cm⁻¹, 2.0 km/s, 11 ps, 2.1%; branch 1 at q = (1/9, 1/7, 1/5), ×8, 11 cm⁻¹, 1.2 km/s, 9.1 ps, 1.8%; branch 2 at q = (0, 0, 1/5), ×2, 9 cm⁻¹, 1.5 km/s, 14 ps, 1.6%; branch 2 at q = (0, 1/7, 1/5), ×4, 11 cm⁻¹, 1.2 km/s, 11 ps, 1.4%; branch 2 at q = (1/9, 0, 1/5), ×4, 10 cm⁻¹, 1.4 km/s, 9.5 ps, 1.4%. The modes nearest Γ also stand for the longer waves that the mesh misses, so their shares, and those of the lowest frequencies, depend on the mesh. The four-phonon rates are sampled at random, so the lifetime and share of a mode that is scattered mostly that way can be far off.", "It would be 59% higher without four-phonon scattering, the same with one isotope of each element, and the same by relaxation times, which treat every collision as resisting the flow. Tunnelling between modes gives 63% of it, or 0.22 W/(m K), which is left out of the shares of the heat above. Our own correction for the longest sound waves, which phono3py's mesh samples poorly, gives 3% of the conductivity. In grains of 100 nm, whose walls scatter every phonon, it is 0.34 W/(m K), or 97% as much. Of the heat in those grains, tunnelling aside, half is carried below 46 cm⁻¹ and nine tenths below 108, and the lowest three branches carry 39%. With the bulk crystal's tunnelling, the conductivity within such a grain is 0.39 W/(m K) along a, 0.35 along b and 0.29 along c. Tunnelling isn't calculated again for the mean values without four-phonon scattering, with one isotope of each element and in grains, but is held at 0.22 W/(m K).", "By the fitted force constants, the lowest optical mode at Γ is 22 cm⁻¹, moving the atoms mostly along a, with 37% of its kinetic energy on Ag, 33% on Cd and 13% on Sn; and the lowest mode of the waves that double the cell, at the zone-boundary point q = (0, 0, 1), is 15 cm⁻¹, with 77% of its kinetic energy on Ag and 18% on Se. Under 40 cm⁻¹ the fit can be off by tens of cm⁻¹, and can hide a weak instability.", "At 600 K its phonons are strongly damped. Heat then also shifts their frequencies, which is left out, and can change the value by a third or more.", "A separate calculation of its harmonic spectrum, by frozen waves, found no imaginary mode at its own wavevectors."]}, "run_times": {"this_property": ["Drawing of randomly displaced supercells: 2 s on 4 vCPUs (AMD EPYC).", "r²SCAN+rVV10 single point, 182 runs: from 18 s (32 atoms, 24 k-points) to 1.8 min (40 atoms, 60 k-points) on 16 vCPUs, summing to 1.7 h.", "r²SCAN DFPT permittivity and Born charges with their ground state (8 atoms, 180 k-points, further k-points of its own for the field's response): 62 s on 16 vCPUs (AMD EPYC).", "phono3py and FourPhonon, phonon Boltzmann transport with three-phonon scattering and randomly sampled four-phonon processes, after a fit of force constants to given forces (8 atoms, 1,260 three-phonon q-points): 4.2 min on 16 vCPUs (Intel Xeon).", "Together these used 28 vCPU-hours."]}}